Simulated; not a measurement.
{"formula": "Hg2Co2O2(SO4)2·H2O", "space_group": "Pbcm", "property": "band gap", "method": {"name": "HSE06, without phonons or spin–orbit coupling, but for the values that name the coupling", "program": "dft", "known_error": "In our tests on 44 magnetic insulators of 3d metals, HSE06 missed the measured gap, mostly an edge of absorption, by 0.7 eV on average, and was usually too wide."}, "notes": ["Whether the gap is direct is judged in the zone of the magnetic cell, which is twice as large as the crystal's primitive cell and folds its bands.", "Excitations within a partly filled d shell can absorb light far below this gap.", "That is with the moments along c, and is only an estimate, since a magnet's band edges may be other states in the two methods.", "The remaining notes are on the crystal's structure and ground state.", "r²SCAN+U can choose the wrong magnetic order, or give one to a crystal that really has none."], "values": {"band_gap_eV": 3.34, "gap_type": "direct", "least_direct_gap_eV": 3.34, "band_gap_with_spin_orbit_eV": 3.34, "sizes_of_the_largest_moments_within_atomic_spheres_μB": {"Co": 2.63}}, "structure": {"cell": {"a": 6.106, "b": 11.285, "c": 13.042}, "sites": [["Hg", "4d", 0.0267, 0.1726, 0.25], ["Hg", "4d", 0.2959, 0.9221, 0.25], ["Co", "8e", 0.4775, 0.6694, 0.1257], ["H", "8e", 0.1922, 0.6914, 0.5296], ["S", "8e", 0.2325, 0.0884, 0.578], ["O", "4c", 0.7046, 0.25, 0], ["O", "4d", 0.2827, 0.7378, 0.25], ["O", "4d", 0.3357, 0.1034, 0.25], ["O", "8e", 0.0077, 0.13, 0.5964], ["O", "8e", 0.253, 0.5336, 0.1192], ["O", "8e", 0.2871, 0.0914, 0.0323], ["O", "8e", 0.3871, 0.1649, 0.6364]], "relaxed_in": "r²SCAN+U (U = 2.3 eV on Co)", "starting_structure": "a measured one from the Crystallography Open Database"}, "ground_state": {"method": "r²SCAN+U", "program": "dft", "energy_above_hull_meV_per_atom": 0, "band_gap_eV": 2.35, "band_gap_with_spin_orbit_eV": 2.36, "magnetic_order": "antiferromagnetic"}, "notes_on_the_results": {"notes": ["Spin–orbit coupling doesn't change the gap in r²SCAN+U on this structure, and so is taken not to change HSE06's."]}, "run_times": {"this_property": ["HSE06 single point (152 atoms, 2 k-points, spin-polarised): 3.2 min on 32 vCPUs (Intel Xeon)."]}}